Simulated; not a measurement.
{"formula": "Mg3Pd2Sn2", "space_group": "C2/m", "property": "optical response and colour of a metal", "method": {"name": "r²SCAN", "program": "dft", "known_error": "In our tests on 21 metals, its reflectance near 633 nm missed the measured one by 4 percentage points in the median, but by 19 to 28 in copper, TiN and AuAl₂, and in an earlier test by 38 in VN."}, "notes": ["The spectrum is that of independent particles, without local fields or spin–orbit coupling. The free electrons' damping isn't calculated, but taken as 0.1 eV. The transitions between bands are smeared by 0.1 eV, and their lifetimes, which would smooth peaks and dips, are left out.", "A reflectance is a flat surface's at normal incidence, and the colour is that of its mirror reflection in daylight. They and ε are means over polarisations. The film is free-standing and has that mean ε, and the sunlight is AM1.5G. The sphere is far smaller than the wavelength, and a value for a range is a mean over photon energy.", "The lowest plasmon is taken as the first energy at which ε₁ rises through zero with an ε₂ under 2, or under 5 if that zero is sharp. The strongest peak of energy loss can lie far higher. Over 8 eV ε₁ often grazes zero, so the plasmon can be many eV wide, and another zero could have counted. Its energy hasn't been tested against measurement."], "values": {"unscreened_plasma_energy_of_free_electrons_eV": 5.01, "least_unscreened_plasma_energy_over_polarisations_eV": 4.32, "polarisation_of_plasmon_and_onset": "in the direction in which the crystal conducts best", "lowest_plasmon_eV": 13.34, "interband_onset_eV": null, "reflectance_percent": {"450 nm": 60, "550 nm": 59, "633 nm": 60, "650 nm": 60}, "permittivity_at_633_nm": {"ε1": -3.7, "ε2": 24}, "interband_ε2": {"0.5 eV": 37, "0.75 eV": 29, "1 eV": 21, "1.25 eV": 22, "1.5 eV": 28, "2 eV": 23, "3 eV": 14, "5 eV": 6.4}, "plasmonic_quality_−ε1/ε2_at_633_nm": 0.15, "colour_CIELAB": {"L*": 81, "a*": 1, "b*": -1, "C*": 1}, "sunlight_absorbed_by_an_opaque_piece_percent": 39, "daylight_through_a_10_nm_film_percent": 20, "width_of_hyperbolic_range_eV": 0.0, "absorption_of_a_small_sphere_in_water_um2_per_um3": {"400 to 700 nm": 15, "700 to 1350 nm": 5.3}, "mean_interband_ε2_from_800_to_2500_nm": 26}, "structure": {"cell": {"a": 8.444, "b": 4.46, "c": 7.932, "beta": 113.97}, "sites": [["Mg", "2a", 0, 0, 0], ["Mg", "4i", 0.1269, 0, 0.4066], ["Pd", "4i", 0.2965, 0, 0.7802], ["Sn", "4i", 0.3799, 0, 0.2007]], "relaxed_in": "r²SCAN", "starting_structure": "a calculated one from the Alexandria database"}, "ground_state": {"method": "r²SCAN", "program": "dft", "energy_above_hull_meV_per_atom": 59, "magnetic_order": "none"}, "notes_on_the_results": {"notes": ["The free electrons' plasma energy is 5.01 eV (5.5 at 11° from a, 5.2 along b and 4.3 at 35° from c). The plasmon is given for light polarised in the direction in which the crystal conducts best. That polarisation's ε₁ first rises through zero at 1.27 eV, but with an ε₂ of 25 that is too damped to count as a plasmon. The lowest zero that is sharp, or has little loss, is the plasmon at 13.34 eV.", "Up to 8 eV, the mean ε₂ of the transitions between bands has a local peak of 28 at 1.6 eV. For light polarised in the direction in which the crystal conducts best, the ε₂ of the transitions between bands is already over 1 at 0.3 eV, the lowest energy that is looked at, so no onset is given. A clear window, in which it stays under 1 just above the plasmon, is looked for only where the plasmon lies under 5 eV.", "At 633 nm, depending on the polarisation, the reflectance runs from 57 to 64%, a contrast of 7 points.", "The absorption of a small sphere of it in water has no strong, clear peak between 0.5 and 5 eV, but rises to 82 μm² per μm³ by 5 eV. The sphere's plasmon needs ε₁ near −3.5 and a small ε₂.", "From 1.02 eV to 1.29 eV, ε₁ is negative for one polarisation and positive for another, and that is the widest of several such stretches. But to count as hyperbolic it has to be larger in size than ε₂ in both, and no such range is 0.05 eV wide. Within that stretch it comes nearest at 1.11 eV, where ε is −7.1 + 21i along b and 6.6 + 19i at 46° from c."]}, "run_times": {"this_property": ["r²SCAN single point with independent-particle optics (7 atoms, 400 k-points, 200-point k-mesh for the optics, 98 bands, k·p interpolation between the k-points): 1.9 min on 4 vCPUs (AMD EPYC)."]}}